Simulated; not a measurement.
{"conductor": "Pt (fcc)", "space_group": "Fm-3m (225)", "shape": "a free-standing (111) film", "atoms_in_the_bare_cut's_repeat": "Pt18", "nominal_thickness_nm_at_PBEsol's_lattice": 4.07, "series": ["The (111) films of Pt (fcc)"], "about": "The ballistic conductance counts the channels that are open along the current, with the atoms at rest. It's the most that this perfect periodic structure could pass, with ideal contacts, and isn't a resistivity: a real line conducts far less once it's longer than a mean free path, and roughness can scatter its surface's states most.", "method": "Plane-wave PAW DFT in VASP, in PBEsol, r²SCAN, RPBE and PBEsol+SOC, at 450 eV, with the datasets Pt, about 15 Å of vacuum and no dipole correction. The structure is PBEsol's, and in r²SCAN and RPBE it's scaled evenly to that method's own bulk volume, without being relaxed again. PBEsol+SOC adds spin–orbit coupling to PBEsol's converged potential, without further self-consistency. The self-consistent run, which gives the work function, has a Gaussian smearing of 0.06 eV, and k-points that span 60 Å or more. In its fixed potential we took the bands and their slopes at 114 k-points in PBEsol. Our own script then continued each level linearly across its cell of that mesh, found the chemical potential at 300 K, and averaged the number of open channels over the electrons' energies. The bulk's values are calculated likewise, along the same direction. The nominal thickness is that of a layer that holds the conductor's atoms at the bulk's mean volume for an atom. The excess energy is at 0 K, over as much of the bulk crystal as its atoms make. 1 fΩ m² is 10⁻¹⁵ Ω m², and one quantum is 77.5 µS.", "structure_found_by": "It's a flat cut through the crystal. It keeps PBEsol's bulk lattice along its plane, in the shortest repeat. PBEsol relaxed all its atoms, both as cut and from a shaken start with no symmetry. The shaken one ended no lower, to within 7 meV, so PBEsol then relaxed the other. Longer repeats and other packings weren't searched, so it needn't be the lowest form, and a real film might reconstruct or break up. PBEsol's relaxation has 0.1 eV of smearing, and k-points that span 40 Å or more. With those it also tried a start with parallel moments and one with mixed signs. No moment of 0.1 μB stayed that lowers the cell by 3 meV, so the final runs start with no spin.", "tests": "Our sums gave free electrons' exact conductance within 1% in one, two and three dimensions, but they can miscount at a node or a small gap, usually upwards, unless the mesh there is very fine. Several metals' bulk conductances are within about 1% of those that a second code, our DFT code, gave by another method, and CoSi's and CuAl2's within 3%. A finer mesh moved most tested bulks' by at most about 1%. In seven films, of Cu, Ru, Mo, NiAl, MoP, CoSi and NbAs, a cutoff of 600 eV, 5 Å more vacuum, denser k-points or a finer mesh for the bands moved r²SCAN's conductance by at most 1.1%, its excess energy by 0.4% and its work function by 0.03 eV (0.7%). ", "lab_check": "The conductance hasn't been checked against measurements. The work functions missed our check, on 24 clean faces of ten elements, in films of 1.5 nm or more, against Derry, Kern and Worth's recommended values (as arXiv:1902.07811 quotes them). On average r²SCAN's were 0.28 eV (5.9%) off, PBEsol's 0.20 eV (4.2%) and RPBE's 0.41 eV (8.7%), mostly too low, where our mark was 5%. Their changes between faces were 38 to 43% off, against a mark of 35%, though about 89% had the right sign.", "results": {"PBEsol": {"ballistic_conductance_along": {"[10-1]": {"in_quanta_of_2e2_over_h_per_nm_of_width": 96.9, "per_area_of_the_cross_section_per_fOhm_m2": 1.85, "the_bulk's_per_fOhm_m2": 2.14, "over_the_bulk's": 0.863, "quanta_with_the_chemical_potential_shifted_by_eV": {"-0.2": 99.3, "-0.1": 102.0, "+0.1": 82.8, "+0.2": 70.4}, "conductivity_over_the_bulk's_if_all_states_had_one_lifetime": 0.707}, "[1-21]": {"in_quanta_of_2e2_over_h_per_nm_of_width": 93.9, "per_area_of_the_cross_section_per_fOhm_m2": 1.79, "the_bulk's_per_fOhm_m2": 2.17, "over_the_bulk's": 0.826, "quanta_with_the_chemical_potential_shifted_by_eV": {"-0.2": 96.6, "-0.1": 98.7, "+0.1": 79.5, "+0.2": 66.7}, "conductivity_over_the_bulk's_if_all_states_had_one_lifetime": 0.707}}, "density_of_states_at_the_chemical_potential_per_eV_and_atom_of_the_conductor": 2.08, "the_bulk's_density_of_states": 2.0, "work_function_eV": 5.87, "excess_energy_eV_per_atom": 0.084, "excess_energy_per_nominal_surface_J_m2": 1.83}, "r²SCAN": {"lengths_scaled_by": 1.0068, "ballistic_conductance_along": {"[10-1]": {"in_quanta_of_2e2_over_h_per_nm_of_width": 94.1, "per_area_of_the_cross_section_per_fOhm_m2": 1.78, "the_bulk's_per_fOhm_m2": 2.03, "over_the_bulk's": 0.875, "quanta_with_the_chemical_potential_shifted_by_eV": {"-0.2": 97.1, "-0.1": 99.4, "+0.1": 80.2, "+0.2": 68.7}, "conductivity_over_the_bulk's_if_all_states_had_one_lifetime": 0.732}, "[1-21]": {"in_quanta_of_2e2_over_h_per_nm_of_width": 91.2, "per_area_of_the_cross_section_per_fOhm_m2": 1.72, "the_bulk's_per_fOhm_m2": 2.06, "over_the_bulk's": 0.837, "quanta_with_the_chemical_potential_shifted_by_eV": {"-0.2": 94.3, "-0.1": 96.4, "+0.1": 77.0, "+0.2": 65.1}, "conductivity_over_the_bulk's_if_all_states_had_one_lifetime": 0.732}}, "density_of_states_at_the_chemical_potential_per_eV_and_atom_of_the_conductor": 2.01, "the_bulk's_density_of_states": 1.97, "work_function_eV": 5.78, "excess_energy_eV_per_atom": 0.078, "excess_energy_per_nominal_surface_J_m2": 1.67}, "RPBE": {"lengths_scaled_by": 1.0189, "ballistic_conductance_along": {"[10-1]": {"in_quanta_of_2e2_over_h_per_nm_of_width": 93.8, "per_area_of_the_cross_section_per_fOhm_m2": 1.75, "the_bulk's_per_fOhm_m2": 2.01, "over_the_bulk's": 0.872, "quanta_with_the_chemical_potential_shifted_by_eV": {"-0.2": 95.0, "-0.1": 99.7, "+0.1": 78.6, "+0.2": 66.1}, "conductivity_over_the_bulk's_if_all_states_had_one_lifetime": 0.714}, "[1-21]": {"in_quanta_of_2e2_over_h_per_nm_of_width": 90.9, "per_area_of_the_cross_section_per_fOhm_m2": 1.7, "the_bulk's_per_fOhm_m2": 2.04, "over_the_bulk's": 0.831, "quanta_with_the_chemical_potential_shifted_by_eV": {"-0.2": 92.6, "-0.1": 97.1, "+0.1": 75.5, "+0.2": 62.6}, "conductivity_over_the_bulk's_if_all_states_had_one_lifetime": 0.714}}, "density_of_states_at_the_chemical_potential_per_eV_and_atom_of_the_conductor": 2.27, "the_bulk's_density_of_states": 2.21, "work_function_eV": 5.56, "excess_energy_eV_per_atom": 0.061, "excess_energy_per_nominal_surface_J_m2": 1.27}, "PBEsol+SOC": {"ballistic_conductance_along": {"[10-1]": {"in_quanta_of_2e2_over_h_per_nm_of_width": 81.0, "per_area_of_the_cross_section_per_fOhm_m2": 1.54, "the_bulk's_per_fOhm_m2": 1.76, "over_the_bulk's": 0.875, "quanta_with_the_chemical_potential_shifted_by_eV": {"-0.2": 87.5, "-0.1": 89.5, "+0.1": 71.4, "+0.2": 64.1}, "conductivity_over_the_bulk's_if_all_states_had_one_lifetime": 0.747}, "[1-21]": {"in_quanta_of_2e2_over_h_per_nm_of_width": 78.5, "per_area_of_the_cross_section_per_fOhm_m2": 1.5, "the_bulk's_per_fOhm_m2": 1.77, "over_the_bulk's": 0.843, "quanta_with_the_chemical_potential_shifted_by_eV": {"-0.2": 85.1, "-0.1": 87.0, "+0.1": 68.3, "+0.2": 60.9}, "conductivity_over_the_bulk's_if_all_states_had_one_lifetime": 0.747}}, "density_of_states_at_the_chemical_potential_per_eV_and_atom_of_the_conductor": 1.76, "the_bulk's_density_of_states": 1.74}}, "agreement_on_the_conductance_per_area": {"[10-1]": {"range_across_methods_as_percent_of_their_mean": 17, "it_is": "below the bulk's in every method"}, "[1-21]": {"range_across_methods_as_percent_of_their_mean": 17, "it_is": "below the bulk's in every method"}}, "inside_the_film": {"about": "In PBEsol. The shares of the conductance along [10-1] weigh each state by its projections on the atoms' spheres, which favour d orbitals.", "layers": 18, "spacings_of_the_top_layers_in_the_bulk_and_here_A": [[2.262, 2.279], [2.262, 2.252], [2.262, 2.254]], "percent_of_the_conductance_by_layer_from_the_top": [["Pt", 5.2], ["Pt", 6.0], ["Pt", 5.7], ["Pt", 5.5], ["Pt", 5.5], ["Pt", 5.5], ["Pt", 5.6], ["Pt", 5.6], ["Pt", 5.5], ["Pt", 5.5], ["Pt", 5.6], ["Pt", 5.6], ["Pt", 5.5], ["Pt", 5.4], ["Pt", 5.5], ["Pt", 5.7], ["Pt", 6.0], ["Pt", 5.2]], "surface_states": {"about": "States with over three quarters of their weight within 5 Å of the outermost atoms. We haven't tested which of them are topological.", "percent_of_the_conductance": 3, "percent_of_the_atoms_that_lie_there": 33}}, "structure_in_PBEsol": {"repeat_A": [[2.7698, 0.0, 0.0], [1.3849, 2.3988, 0.0]], "currents'_directions": {"[10-1]": [1.0, 0.0, 0.0], "[1-21]": [0.0, -1.0, 0.0]}, "atoms_A": [["Pt", 2.77, 1.599, 7.472], ["Pt", 1.385, 0.8, 9.751], ["Pt", 0.0, 0.0, 12.003], ["Pt", 2.77, 1.599, 14.256], ["Pt", 1.385, 0.8, 16.52], ["Pt", 0.0, 0.0, 18.784], ["Pt", 2.77, 1.599, 21.045], ["Pt", 1.385, 0.8, 23.308], ["Pt", 0.0, 0.0, 25.569], ["Pt", 2.77, 1.599, 27.831], ["Pt", 1.385, 0.8, 30.092], ["Pt", 0.0, 0.0, 32.355], ["Pt", 2.77, 1.599, 34.616], ["Pt", 1.385, 0.8, 36.88], ["Pt", 0.0, 0.0, 39.144], ["Pt", 2.77, 1.599, 41.397], ["Pt", 1.385, 0.8, 43.649], ["Pt", 0.0, 0.0, 45.928]]}, "run_times": ["PBEsol relaxation of a bulk crystal, in VASP, 2 runs (1 atoms): 8 to 11 s each on 16 vCPUs (AMD EPYC).", "PBEsol bands of a bulk crystal, in VASP (1 atoms): 111 s on 16 vCPUs (AMD EPYC).", "r²SCAN relaxation of a bulk crystal, in VASP, 2 runs (1 atoms): 14 to 28 s each on 16 vCPUs (AMD EPYC).", "r²SCAN bands of a bulk crystal, in VASP (1 atoms): 319 s on 16 vCPUs (AMD EPYC).", "RPBE relaxation of a bulk crystal, in VASP, 2 runs (1 atoms): 6 to 22 s each on 16 vCPUs (AMD EPYC).", "RPBE bands of a bulk crystal, in VASP (1 atoms): 39 s on 16 vCPUs (AMD EPYC).", "PBEsol bands with spin–orbit coupling of a bulk crystal, in VASP (1 atoms): 564 s on 16 vCPUs (AMD EPYC).", "PBEsol relaxation of a film, in VASP, 3 runs (18 atoms): 192 to 2,591 s each on 16 vCPUs (AMD EPYC, Intel Xeon).", "PBEsol single point of a film, in VASP, 2 runs (18 atoms): 739 to 812 s each on 16 vCPUs (AMD EPYC).", "PBEsol bands of a film, in VASP (18 atoms): 1,009 s on 16 vCPUs (AMD EPYC).", "PBEsol single point of a bulk crystal, in VASP (1 atoms): 41 s on 16 vCPUs (AMD EPYC).", "r²SCAN bands of a film, in VASP (18 atoms): 3,096 s on 16 vCPUs (Intel Xeon).", "r²SCAN single point of a bulk crystal, in VASP (1 atoms): 48 s on 16 vCPUs (AMD EPYC).", "RPBE bands of a film, in VASP (18 atoms): 883 s on 16 vCPUs (Intel Xeon).", "RPBE single point of a bulk crystal, in VASP (1 atoms): 27 s on 16 vCPUs (Intel Xeon).", "PBEsol bands with spin–orbit coupling of a film, in VASP (18 atoms): 2,694 s on 16 vCPUs (Intel Xeon)."]}